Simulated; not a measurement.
{"formula": "NbP4S10Cl5", "space_group": "P-1", "property": "orbital make-up of the electronic states", "method": {"name": "r²SCAN+rVV10, with Löwdin's projections of the states", "program": "our DFT code", "known_error": "In our tests on 61 crystals, our DFT code and VASP agreed within 0.05 eV on a centre and 1 point on a share nine times in ten, but another choice of orbitals often changes a share by 10 to 60% of itself, and typically moves a centre by 0.1 eV, or by 0.3 for an early metal's d and 0.7 for a metal's p."}, "notes": ["Our DFT code projects the states on free atoms' orbitals, made orthogonal by Löwdin's method, and our own script averages over energy, so counts and shares are approximate.", "A shell's centre is the mean energy of the middle 80% of its filled states, over all its element's atoms, and its marks are the means around their 10% and 90% points. Its count includes its share of the bonds, so a formally empty shell has one too.", "Energies are from the valence-band top, and states are counted down to −17 eV. A shell may have gaps between its marks, so its centre is a mean and needn't be a level. Weight in a distant band can pull a mark far out, and the centre too.", "The shares of the highest filled and the lowest empty state are means over any states that are degenerate with them. Those within 0.3 eV can differ, since a flatter band nearby can outweigh that state.", "The rest of the states lies in shells that aren't named, such as most elements' outer s, or in no orbital, as between the atoms. Most metals' empty p shells aren't projected on, so their neighbours' counts and shares take in part of that weight."], "caution": "The crystal's structure or ground state is in some doubt; see the notes after the results.", "structure": {"cell": {"a": 9.532, "b": 10.846, "c": 11.414, "alpha": 71.39, "beta": 68.24, "gamma": 67.61}, "sites": [["Nb", "2i", 0.0467, 0.1334, 0.336], ["P", "2i", 0.0097, 0.3285, 0.7597], ["P", "2i", 0.3026, 0.0422, 0.8416], ["P", "2i", 0.3073, 0.3572, 0.8432], ["P", "2i", 0.3896, 0.2695, 0.5565], ["S", "2i", 0.0611, 0.1208, 0.8506], ["S", "2i", 0.0652, 0.4358, 0.8531], ["S", "2i", 0.1477, 0.3492, 0.5658], ["S", "2i", 0.2103, 0.5984, 0.2312], ["S", "2i", 0.349, 0.854, 0.9267], ["S", "2i", 0.3563, 0.15, 0.9352], ["S", "2i", 0.3548, 0.4549, 0.9299], ["S", "2i", 0.4402, 0.0619, 0.6476], ["S", "2i", 0.4453, 0.3765, 0.6495], ["S", "2i", 0.5119, 0.2886, 0.379], ["Cl", "2i", 0.0739, 0.7852, 0.8228], ["Cl", "2i", 0.1363, 0.7076, 0.5429], ["Cl", "2i", 0.1416, 0.013, 0.5379], ["Cl", "2i", 0.2173, 0.9408, 0.2561], ["Cl", "2i", 0.2321, 0.2435, 0.2585]], "relaxed_in": "r²SCAN+rVV10", "starting_structure": "a calculated one from the Materials Project"}, "values": {"filled_shells": {"Nb 4d": {"electrons_per_atom": 3.5, "centre_eV": null, "lower_mark_eV": null, "upper_mark_eV": -2.9}, "P 3p": {"electrons_per_atom": 2.8, "centre_eV": null, "lower_mark_eV": null, "upper_mark_eV": -2.9}, "S 3p": {"electrons_per_atom": 4.4, "centre_eV": -2.5, "lower_mark_eV": null, "upper_mark_eV": -0.4}, "Cl 3p": {"electrons_per_atom": 5.3, "centre_eV": -3.01, "lower_mark_eV": -4.7, "upper_mark_eV": -1.5}}, "shares_within_0.3_eV_of_the_valence_band_top_percent": {"S 3p": 94, "Cl 3p": 2, "P 3p": 1, "the rest": 4}, "shares_within_0.3_eV_of_the_conduction_band_bottom_percent": {"Nb 4d": 65, "Cl 3p": 29, "S 3p": 1, "the rest": 4}, "shares_of_the_highest_filled_state_percent": {"S 3p": 94, "Cl 3p": 1, "the rest": 3}, "shares_of_the_lowest_empty_state_percent": {"Nb 4d": 71, "Cl 3p": 24, "S 3p": 1, "the rest": 4}}, "ground_state": {"method": "r²SCAN+rVV10", "program": "our DFT code", "energy_above_hull_meV_per_atom": 0, "magnetic_order": "none"}, "notes_on_the_results": {"notes": ["Part of Nb 4d lies far down, among the s bands, which pull its lower mark down to −12.1 eV, and can pull its centre too, which comes out at −4.74 eV, so neither is given as a value.", "Part of P 3p lies far down, among the s bands, which pull its lower mark down to −13.5 eV, and can pull its centre too, which comes out at −7.48 eV, so neither is given as a value.", "Part of S 3p lies far down, among the s bands, which pull its lower mark down to −7.1 eV, so that isn't given as a value.", "The remaining notes are on the crystal's structure and ground state.", "In our tests on crystals of molecules, so narrow a gap in r²SCAN+rVV10 was typically 25 to 40% narrower than HSE06's."]}, "run_times": {"this_property": ["Our DFT code, r²SCAN+rVV10 single point with density of states (40 atoms, 3×3×3 k-mesh, 252-point k-mesh for the density of states): 2.7 min on 16 vCPUs (AMD EPYC)."]}}